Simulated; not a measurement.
{"formula": "CsFeScS3", "space_group": "Cmcm", "property": "band gap", "method": {"name": "HSE06, without phonons or spin–orbit coupling", "program": "dft", "known_error": "In our tests on 44 magnetic insulators of 3d metals, HSE06 missed the measured gap, mostly an edge of absorption, by 0.7 eV on average, and was usually too wide."}, "notes": ["Whether the gap is direct is judged in the zone of the magnetic cell, which is twice as large as the crystal's primitive cell and folds its bands.", "HSE06 can open a false gap in a magnetic chalcogenide, pnictide or intermetallic compound of V, Cr, Fe, Co or Ni that is really a metal, or make a real gap far too wide: in one of our tests three times the measured one.", "The remaining notes are on the crystal's structure and ground state.", "r²SCAN's large moments can open a gap in a chalcogenide or pnictide of Fe, Co or Ni that is really a metal, as FeSe is, though a real gap may also be over twice as wide.", "r²SCAN can choose the wrong magnetic order, or give one to a crystal that really has none.", "r²SCAN puts the magnetic metals Cr, Fe and Co too low in energy beside many of their compounds, so this crystal's energy above the hull may be too high."], "structure": {"cell": {"a": 3.85, "b": 15.614, "c": 9.977}, "sites": [["Cs", "4c", 0, 0.2576, 0.25], ["Fe", "4c", 0, 0.5291, 0.25], ["Sc", "4a", 0, 0, 0], ["S", "4c", 0, 0.9459, 0.25], ["S", "8f", 0, 0.3924, 0.5566]], "relaxed_in": "r²SCAN", "starting_structure": "a calculated one from the Open Quantum Materials Database"}, "values": {"band_gap_eV": 1.81, "gap_type": "direct", "least_direct_gap_eV": 1.81}, "ground_state": {"method": "r²SCAN", "program": "dft", "energy_above_hull_meV_per_atom": 22, "band_gap_eV": 0.06, "magnetic_order": "antiferromagnetic"}, "run_times": {"this_property": ["HSE06 single point with band energies (24 atoms, 20 k-points, bands at 8 k-points, spin-polarised): 60 s on 32 vCPUs (Intel Xeon)."]}}